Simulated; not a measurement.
{"formula": "Ta3V7Si6", "space_group": "P-62m", "property": "magnetic moments under pressure", "method": {"name": "r²SCAN, from cells of slightly less and more volume with the shape and atoms relaxed, at 0 K", "program": "dft", "known_error": "In our tests of r²SCAN on three strongly magnetic metals, the net moment's fall with pressure was within 12% of the measured one in two of them, but three times too small in YFe₂, and in 29 crystals whose d ln m/d ln V was 1 or more, another meta-GGA found no magnetic order in half, and typically differed by a factor of two in the rest."}, "notes": ["The values leave out spin–orbit coupling.", "The remaining notes are on the crystal's structure and ground state.", "r²SCAN can give a metal moments that are too large, or that the real one lacks, and can choose the wrong order."], "structure": {"cell": {"a": 7.262, "c": 4.871}, "sites": [["Ta", "3f", 0.2343, 0, 0], ["V", "3g", 0.7454, 0, 0.5], ["V", "4h", "1/3", "2/3", 0.2515], ["Si", "3f", 0.5929, 0, 0], ["Si", "3g", 0.3946, 0, 0.5]], "relaxed_in": "r²SCAN", "starting_structure": "a calculated one from the Materials Project"}, "values": {"log_moment_slope_with_log_volume": 3.75, "hydrostatic_bulk_modulus_GPa": 197}, "ground_state": {"method": "r²SCAN", "program": "dft", "energy_above_hull_meV_per_atom": 21, "magnetic_order": "ferromagnetic"}, "notes_on_the_results": {"notes": ["With 2% less and more volume (steps of 0.02 in ln V), and the shape and atoms relaxed, in the same magnetic order, the pressure changes by +4.12 and −3.78 GPa, which is a bulk modulus of 197 GPa. Each 1% of volume changes a by 0.32% and c by 0.36%.", "The integral of the spin density's size, which is 0.36 μB per atom, changes by −7.55% when squeezed and by +7.47% when stretched, so d ln m/d ln V is 3.75. The net moment changes by −0.173 and +0.142 μB per formula unit."]}, "run_times": {"this_property": ["r²SCAN relaxation in a fixed cell, 5 runs (16 atoms, 490 k-points, spin-polarised): from 37 s (2 steps) to 59 s (4 steps) on 16 vCPUs (AMD EPYC), summing to 3.9 min."]}}